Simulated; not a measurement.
{"formula": "DyH3", "space_group": "P-3c1", "property": "Bader charges", "method": {"name": "r²SCAN, with Bader's analysis of the density", "program": "our DFT code", "known_error": "In our tests on ten compounds of lanthanides with 4f in the core, our DFT code's charge on the lanthanide was 0.03 to 0.08 e higher than VASP's, and no other element's differed by more."}, "notes": ["A Bader charge is not an oxidation state: in a salt it's usually smaller, and in an alloy it also counts how the atoms share the space.", "Our own script averages the atoms' charges, and gives any maximum of the density on a bond between two like atoms of a non-metal or metalloid to those atoms.", "Electrons between the atoms, as in an electride, count as an atom's unless the density has a maximum there.", "The remaining notes are on the crystal's structure and ground state.", "Dy is calculated as trivalent, with its 4f electrons held in the core, so their moment and levels are left out. Its PAW file is pslibrary's, regenerated with an added f projector that was set by agreement with VASP."], "caution": "The crystal's structure or ground state is in some doubt; see the notes after the results.", "values": {"mean_charges_e": {"Dy": 1.89, "H": -0.63}, "mean_basin_volumes_Å3": {"Dy": 14.7, "H": 7.7}}, "structure": {"cell": {"a": 6.312, "c": 6.585}, "sites": [["Dy", "6f", 0.3373, 0, 0.25], ["H", "2a", 0, 0, 0.25], ["H", "4d", "1/3", "2/3", 0.1873], ["H", "12g", 0.0313, 0.3523, 0.9089]], "relaxed_in": "r²SCAN", "starting_structure": "a calculated one from the Materials Project"}, "ground_state": {"method": "r²SCAN", "program": "our DFT code", "energy_above_hull_meV_per_atom": 0, "magnetic_order_without_4f_moments": "none"}, "notes_on_the_results": {"notes": ["The remaining notes are on the crystal's structure and ground state.", "The ground state's bands, in r²SCAN, touch or overlap only slightly, and that functional can close a real gap."]}, "run_times": {"this_property": ["Our DFT code, r²SCAN single point with Bader charges (24 atoms, 486 k-points): 8 s on 16 vCPUs (AMD EPYC)."]}}